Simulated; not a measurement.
{"formula": "Rb2Pt(CN)4", "space_group": "Imma", "property": "doping limits", "method": {"name": "r²SCAN supercells of the charged native defects, at one k-point, corrected for their size, and set against HSE06's band edges", "program": "VASP 6.6.1, with our DFT code for the band edges and the permittivity, and pydefect 0.10.1 for the correction", "known_error": "Where two crystals' limits differed by 0.75 eV or more, the one with the lower value had reached the higher measured carrier density in 26 of 26 p-type pairs, mostly against three oxides, and 36 of 47 n-type ones, and in wide gaps the limits can be too hopeful by 0.7 eV or more."}, "notes": ["A limit is the Fermi level at which the first of these native defects costs nothing, and says nothing of whether a dopant dissolves or is shallow.", "The remaining notes are on the crystal's structure and ground state.", "The gap in r²SCAN is typically 20 to 30% too narrow, by our tests.", "With spin–orbit coupling a gap in r²SCAN is usually too narrow, so it needn't be nearer the real one than the gap without."], "structure": {"cell": {"a": 7.435, "b": 11.167, "c": 11.184}, "sites": [["Rb", "4a", 0, 0, 0], ["Rb", "4e", 0, 0.25, 0.7221], ["Pt", "4c", 0.25, 0.25, 0.25], ["C", "8g", 0.25, 0.0727, 0.25], ["C", "8i", 0.2373, 0.25, 0.0733], ["N", "8g", 0.25, 0.5315, 0.25], ["N", "8i", 0.2206, 0.25, 0.9699]], "relaxed_in": "r²SCAN", "starting_structure": "a measured one from the Crystallography Open Database"}, "values": {"host_band_gap_eV": 3.48, "p_type_limit_above_valence_band_eV": 3.12, "n_type_limit_below_conduction_band_eV": -0.8, "growth_for_these_limits": "the one that needs the least gas"}, "ground_state": {"method": "r²SCAN", "program": "our DFT code", "energy_above_hull_meV_per_atom": 0, "magnetic_order": "none"}, "notes_on_the_results": {"notes": ["The limits are from vacancies of Rb, Pt, C and N; the vacancy of a whole CN ion; interstitial Rb, Pt, C and N; the antisites N on Rb, N on C, N on Pt, Rb on N, Pt on N, Pt on Rb, Rb on Pt and C on N. Net charges are in brackets, with any spin. With its electrons paired, each is taken at its usual charges, or, if it has none, at growing charges of both signs, up to one that is too great for it, and beyond 4 only as far as its ions' full charges lead. Unpaired electrons are tried where one of those states has a level for them. A listed state needn't be the defect's stable one anywhere in the gap, and at a high charge may include carriers that the host traps beside it. No molecular ion was calculated as an interstitial. The supercell has 66 atoms, and its images lie 11.2 Å apart. There, at one mean-value k-point, away from Γ, VASP relaxed 101 defect structures with PBEsol, and then, with r²SCAN, each defect's best at each charge that it held. A relaxation stops, often at its first step in the second functional, once it is predicted to gain under 4 meV more in the first or 8 meV in the second, and that gain is counted. One that runs out of steps may have up to 50 meV left. The size correction (after Kumagai and Oba) uses a static permittivity of 4.6 to 5.6 by axis.", "Aligned by the mean electrostatic potential, HSE06's valence-band top lies 0.56 eV below r²SCAN's, and its conduction-band bottom 0.33 eV above r²SCAN's, whose gap is 2.60 eV with the supercell's settings. These values leave out spin–orbit coupling, which narrows the ground state's gap by 0.19 eV. In compounds of Pt, HSE06's gap may err either way, and the limits with it, which we haven't checked. The chemical potentials are bounded by the crystal's competing phases, calculated in our DFT code with r²SCAN at 0 K, and by N₂ at 1000 K and 1 bar, with free energies from CODATA and the NIST-JANAF tables. Any lower form of its own formula is ignored.", "p-type limit: 3.12 eV, counted from the valence-band top into the gap. With the Fermi level there, interstitial Rb (+) costs nothing. This is with chemical potentials, counted from the elements at 0 K, of −1.32 eV for Rb, 0.00 eV for Pt, 0.00 eV for C and −0.09 eV for N, in equilibrium with elemental C, elemental Pt and solid Rb₂CN₂ from the Materials Project. By these energies the crystal can't form from N₂ at 1000 K and 1 bar (−1.03 eV for N), so the growth that needs the least of that gas is taken, whether or not it is the best. For p-type doping it is usually the worst.", "In that growth, with the Fermi level at the valence-band top, the formation energies, in the order in which the donors would pin it, are −3.12 eV for interstitial Rb (+), −1.30 eV for N on C (+), −0.83 eV for the CN vacancy (+), −1.23 eV for interstitial Pt (2+), 0.90 eV for Rb on N (2+), 0.70 eV for interstitial Pt (+, spin 1/2), 0.85 eV for Pt on Rb (+), 1.03 eV for N on Pt (+), 1.70 eV for Rb on N (+, spin 1/2), 1.71 eV for Pt on N (+), 2.97 eV for interstitial N (+) and 3.35 eV for the N vacancy (+). For interstitial C (2+), interstitial Pt (4+), Pt on N (3+) and Pt on Rb (3+) there is only a rough estimate from PBEsol, by which each would pin the Fermi level later. Interstitial Rb (+) has 8 N at 3.24 to 3.32 Å, 8 C at 3.42 Å and 2 Rb at 3.95 Å.", "n-type limit: −0.80 eV, counted from the conduction-band bottom into the gap, and so inside the band. Only with the Fermi level there would the Rb vacancy (−) cost nothing. This is in the same growth.", "In that growth, with the Fermi level at the conduction-band bottom, the formation energies, in the order in which the acceptors would pin it, are 0.80 eV for the Rb vacancy (−), 1.09 eV for interstitial N (−), 4.15 eV for the C vacancy (2−), 4.85 eV for N on Rb (2−), 2.73 eV for the C vacancy (−, spin 1/2), 2.96 eV for C on N (−), 3.02 eV for N on Pt (−), 3.91 eV for Pt on N (−), 4.70 eV for N on Rb (−, spin 1/2) and 4.82 eV for the N vacancy (−). Where a defect costs more at a greater charge, by these energies it never takes that charge with the Fermi level in the gap. For the Pt vacancy (2−), a lower form of N on Rb (2−) and Rb on Pt (−) there is only a rough estimate from PBEsol, by which each would pin the Fermi level later. Around the Rb vacancy (−), its 8 nearest N (at first 3.26 to 3.38 Å away) move about 0.15 Å outwards, and its 8 nearest C (at first 3.40 to 3.45 Å away) move about 0.05 Å outwards.", "The N vacancy (3+), the N vacancy (2+), interstitial N (3+), interstitial N (2+), N on Rb (2+), N on Rb (+), N on Pt (3+), N on Pt (2+), Rb on N (4+), Rb on N (3+) and Pt on N (5+) are left out, since each doesn't hold that charge here, and takes electrons from the valence band or from distant atoms. The N vacancy (3−), the N vacancy (2−), interstitial N (3−), interstitial N (2−), N on Rb (4−), N on Rb (3−), N on Pt (3−), N on Pt (2−), Rb on N (2−), Rb on N (−), Pt on N (3−) and Pt on N (2−) are left out, since each doesn't hold that charge here, and gives electrons to the conduction band or to distant atoms. Whether a defect holds a charge was tested only in PBEsol or r²SCAN, so a state that is left out might be held with the Fermi level between r²SCAN's band edge and HSE06's. The n-type limit lies beyond r²SCAN's own band edge, so such a state could pin the Fermi level sooner. One of the runs for interstitial N (3−) gave no usable energy, so a cheaper form may have been missed. Far inside a band, a charge state that wasn't calculated can form first. So may one that the defect doesn't hold at the band's edge. Such a limit can therefore be too hopeful, by up to about 1 eV."]}, "run_times": {"this_property": ["Our DFT code, HSE06 single point with band energies (22 atoms, 3×3×3 k-mesh, bands at 1 k-point): 1.8 min on 16 vCPUs (AMD EPYC).", "Our DFT code, r²SCAN single point with band energies (22 atoms, 45 k-points, bands at 4 k-points): 14 s on 4 vCPUs (AMD EPYC).", "Our DFT code, r²SCAN DFPT Γ-point phonons, permittivity and Born charges with their ground state (22 atoms, 32 k-points, further k-points of its own for the field's response): 7 s on one H100 GPU.", "pydefect, finite-size charge corrections, 124 runs: 1 to 3 s each on 4 vCPUs (AMD EPYC), summing to 4.5 min.", "Its runs, timed or not, include those on the perfect crystal, and any on an element, but not those behind its hull of competing phases."]}}